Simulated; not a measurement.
{"formula": "Tl3PaU2Te6", "space_group": "C2/m", "property": "band gap", "method": {"name": "HSE06, without phonons or spin–orbit coupling", "program": "dft", "known_error": "In our tests HSE06 left no gap in two magnets that are measured to have one of about 1 eV or more."}, "notes": ["The calculation keeps the crystal's symmetry, so it could miss a gap that needs orbitals or charges to order, or atoms to pair.", "The remaining notes are on the crystal's structure and ground state.", "Few compounds of Pa have been made, so a missing competing phase is likelier than usual.", "A partly filled 5f shell has several states in r²SCAN, and a calculation can end in one that is up to 0.1 eV per atom above the lowest, with another gap and another ranking of the magnetic orders. In our tests, r²SCAN's volumes for metals with moments on uranium, plutonium or americium ran from 6% too small to 15% too large.", "The ground state's moments on protactinium and uranium are the spins alone, without the orbital moments that spin–orbit coupling brings. The real moments on protactinium and uranium, and their order, may be quite different, and in many such metals they vanish.", "DFT can miss strong correlation in the 5f bands of protactinium and uranium, so the real states at the Fermi level may be quite different.", "r²SCAN+rVV10 can give a metal moments that are too large, or that the real one lacks, and can choose the wrong order."], "caution": "Some of these results are doubtful; see the notes after them.", "structure": {"cell": {"a": 7.581, "b": 13.248, "c": 8.69, "beta": 107.21}, "sites": [["Tl", "2a", 0, 0, 0], ["Tl", "4g", 0, 0.3318, 0], ["Pa", "2d", 0, 0.5, 0.5], ["U", "4h", 0, 0.1655, 0.5], ["Te", "4i", 0.2452, 0, 0.7249], ["Te", "8j", 0.2389, 0.3347, 0.7228]], "relaxed_in": "r²SCAN+rVV10", "starting_structure": "a calculated one from the Alexandria database"}, "values": {"band_gap_eV": 0.0}, "ground_state": {"method": "r²SCAN+rVV10", "program": "dft", "energy_above_hull_meV_per_atom": 18, "band_gap_eV": 0.0, "band_gap_with_spin_orbit_eV": 0.0, "magnetic_order": "antiferromagnetic", "kind_of_order_is_decided_in_this_method": false}, "notes_on_the_results": {"notes": ["HSE06's state is the lower of two that were found with the d or f orbitals filled differently, by 8 meV per atom.", "The remaining notes are on the crystal's structure and ground state.", "The magnetic order is undecided, since the lowest states are too close to rank with confidence.", "Spin–orbit coupling takes the ground state's density of states at the Fermi level from 0.26 to 0.36 per eV per atom."]}, "run_times": {"this_property": ["HSE06 single point with band energies, with its SCF unconverged, 3 runs (24 atoms, 12 k-points, bands at 7 k-points, spin-polarised): 5.4 to 13 min each on 32 vCPUs (Intel Xeon), summing to 26 min.", "HSE06 single point with band energies, 3 runs (24 atoms, 12 k-points, bands at 7 k-points, spin-polarised): 59 to 97 min each on 32 vCPUs (Intel Xeon), summing to 3.9 h.", "PBEsol+U single point, 3 runs (24 atoms, 4 k-points, spin-polarised): 1.8 to 7.0 min each on 4 vCPUs (Intel Xeon), summing to 11 min.", "PBEsol+U search for the lowest filling of the orbitals (24 atoms, 4 k-points, spin-polarised, light settings): 8.9 min on 16 vCPUs (Intel Xeon).", "Together these used 143 vCPU-hours."]}}